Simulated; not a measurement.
{"formula": "C6H13InO3", "space_group": "P1", "property": "refractive index and optical absorption", "method": {"name": "r²SCAN+rVV10 by independent particles, moved to HSE06's gap, without excitons, local fields, phonons or spin–orbit coupling", "program": "dft", "known_error": "In our tests on three crystals of molecules or rare-gas atoms the refractive index was 6 to 9% too high, partly because their relaxed cells are denser than the measured ones."}, "notes": ["The onsets rest on HSE06's gap, which is too narrow in such crystals, and leave out excitons, which lower a real edge and so take back much of that error, or reverse it. In our two tests, that gap lay 0.3 and 0.4 eV above the measured edge of absorption.", "The remaining notes are on the crystal's structure and ground state.", "In a crystal of molecules, the gap in r²SCAN+rVV10 was typically 35 to 45% narrower than by G₀W₀ in our tests."], "values": {"refractive_index_at_long_wavelengths": 1.59, "electronic_permittivity": 2.54, "refractive_index_at_589_nm": 1.61, "refractive_index_at_589_nm_by_polarisation": {"at 30° from b": 1.59, "at 38° from a": 1.61, "at 54° from a": 1.64}, "birefringence_at_long_wavelengths": 0.046, "birefringence_at_589_nm": 0.052, "abbe_number": 47, "onset_of_direct_absorption_at_1_per_μm_eV": 5.3, "onset_above_band_gap_eV": 0.06, "onset_of_direct_absorption_at_10_per_μm_eV": 6.05, "direct_absorption_at_589_nm_per_μm": 0, "efficiency_of_an_ideal_solar_cell_0.5_μm_thick_by_direct_absorption_percent": 0.0}, "structure": {"cell": {"a": 6.816, "b": 8.038, "c": 8.279, "alpha": 76.13, "beta": 84.44, "gamma": 86.77}, "sites": [["In", "1a", -0.0057, 0.005, 0.0008], ["In", "1a", 0.2885, 0.7656, 0.7551], ["H", "1a", 0.0224, 0.1822, 0.3476], ["H", "1a", 0.0279, 0.6312, 0.5945], ["H", "1a", 0.0107, 0.6576, 0.3079], ["H", "1a", -0.0184, 0.5576, 0.8133], ["H", "1a", 0.0363, 0.4974, 0.1933], ["H", "1a", 0.163, -0.006, 0.4256], ["H", "1a", 0.1392, 0.3131, 0.0259], ["H", "1a", 0.1682, 0.2022, 0.6014], ["H", "1a", 0.1725, 0.4783, 0.3697], ["H", "1a", 0.1723, 0.4576, 0.7051], ["H", "1a", 0.2811, 0.1376, 0.1358], ["H", "1a", 0.3134, 0.2006, 0.9153], ["H", "1a", 0.3608, 0.7335, 0.2242], ["H", "1a", 0.5542, 0.9326, 0.5041], ["H", "1a", 0.5122, 0.0463, 0.664], ["H", "1a", 0.5091, 0.3884, 0.6203], ["H", "1a", 0.6204, 0.5523, 0.4568], ["H", "1a", 0.5938, 0.2477, 0.0756], ["H", "1a", 0.604, 0.9366, 0.0476], ["H", "1a", 0.673, 0.8625, 0.692], ["H", "1a", 0.6857, 0.5199, 0.6683], ["H", "1a", 0.6921, 0.2234, 0.2745], ["H", "1a", 0.7014, 0.87, 0.2458], ["H", "1a", 0.7483, 0.7429, 0.0971], ["H", "1a", 0.7839, 0.3815, 0.0949], ["H", "1a", 0.9018, 0.9915, 0.4571], ["C", "1a", 0.0298, 0.0692, 0.4505], ["C", "1a", 0.0404, 0.1183, 0.616], ["C", "1a", 0.0973, 0.5798, 0.7102], ["C", "1a", 0.1154, 0.568, 0.2625], ["C", "1a", 0.2047, 0.1869, 0.0234], ["C", "1a", 0.2806, 0.6679, 0.1487], ["C", "1a", 0.4339, 0.5464, 0.0886], ["C", "1a", 0.5371, 0.9189, 0.6391], ["C", "1a", 0.6425, 0.4596, 0.5733], ["C", "1a", 0.6551, 0.3122, 0.1596], ["C", "1a", 0.7299, 0.874, 0.1129], ["C", "1a", 0.8654, 0.2302, 0.6608], ["O", "1a", 0.0565, 0.9754, 0.7471], ["O", "1a", 0.2122, 0.7838, 0.0119], ["O", "1a", 0.4847, 0.5547, 0.9414], ["O", "1a", 0.5092, 0.4311, 0.2112], ["O", "1a", 0.7991, 0.3435, 0.5321], ["O", "1a", 0.7972, 0.219, 0.8047]], "relaxed_in": "r²SCAN+rVV10", "starting_structure": "a measured one from the Crystallography Open Database"}, "ground_state": {"method": "r²SCAN+rVV10", "program": "dft", "energy_above_hull_meV_per_atom": 198, "magnetic_order": "none"}, "notes_on_the_results": {"notes": ["Every transition is moved up by 1.02 eV, which makes the least direct gap 5.30 eV, as in HSE06. The band gap in HSE06 is 5.25 eV, and without phonons nothing is absorbed between the two.", "The transition across r²SCAN+rVV10's least direct gap, at Γ, is weak: its Kane energy 2|p|²/m is 0.50 eV, as a mean over polarisations. The first transition at that point whose mean Kane energy is 1 eV or more lies 1.97 eV higher.", "Some polarisation reaches 1 per μm at 5.30 eV, and at 5.92 eV all of them do, a spread of 0.61 eV. The first polarisation lies at 37° from a and the last at 47° from a, 84° apart. In between, the strongest absorption falls back to 0.82 per μm, at 5.73 eV.", "Up to 12 eV, the mean ε₂, smoothed by 0.1 eV, has peaks of 0.60 at 6.2 eV, 1.1 at 6.8 eV, 2.7 at 7.9 eV and 2.1 at 9.2 eV.", "The remaining notes are on the crystal's structure and ground state.", "Its volume ends 7% smaller than in the measured structure from which it began. The calculation leaves out thermal and zero-point expansion."]}, "run_times": {"this_property": ["HSE06 single point with band energies (46 atoms, 18 k-points, bands at 6 k-points): 20 s on 16 vCPUs (AMD EPYC).", "r²SCAN+rVV10 single point with independent-particle optics (46 atoms, 36 k-points, 177 bands, k·p interpolation between the k-points): 77 s on 16 vCPUs (Intel Xeon).", "r²SCAN+rVV10 single point with independent-particle optics (46 atoms, 36 k-points, 1 k-point for the optics, 69 empty bands): 69 s on 16 vCPUs (Intel Xeon).", "Together these used 44 vCPU-minutes."]}}